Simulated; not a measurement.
{"formula": "CaTaF7", "space_group": "P2_1/m", "property": "lattice thermal conductivity", "of": {"temperature_K": 300}, "method": {"name": "the phonons' Boltzmann equation with three-phonon, four-phonon and isotope scattering, and wave-like tunnelling between branches, on forces from r²SCAN", "program": "The DFT code, phono3py 4.13 and FourPhonon 1.3, with our own scripts for the force constants", "known_error": "In our test of r²SCAN near 300 K on 7 crystals with such strongly damped phonons, it was typically a factor of 1.4 from the measured value, and mostly too low."}, "notes": ["The crystal is taken as perfectly ordered, and any mixing of its elements on one kind of site, as in a solid solution, would usually lower the conductivity, and greatly if their masses differ widely.", "The conductivity is a mean over directions, for the perfect lattice as it is at 0 K, whether or not that survives to this temperature.", "The force constants were fitted to the forces in 78 randomly displaced supercells, with Born charges found by perturbation theory with r²SCAN.", "The strongest bonds set the cubic forces' share, which says little of a loosely held atom.", "The carriers' medians are weighted by the heat that each mode carries, and that of the free path needn't be the product of the other two. These medians follow whichever modes still carry the heat, so more scattering can raise them.", "Branches are counted from the lowest at each wavevector.", "The phonons' mesh has 441 wavevectors, and a listed mode's share of the heat is that of all its equivalent wavevectors together. The modes nearest Γ also stand for the longer waves that the mesh misses, so their shares, and those of the lowest frequencies, depend on the mesh.", "Tunnelling between branches is in the conductivity, and is left out of the shares of the heat and of the medians.", "An element's sites are numbered in the order in which the structure lists them.", "Wavevectors q are in the reciprocal axes of the conventional cell.", "The values leave out spin–orbit coupling.", "The remaining notes are on the crystal's structure and ground state.", "The gap of a halide in r²SCAN is typically 25 to 35% too narrow, by our tests."], "caution": "Some of these results are doubtful; see the notes after them.", "structure": {"cell": {"a": 4.758, "b": 7.04, "c": 6.505, "beta": 94.57}, "sites": [["Ca", "2e", 0.028, 0.25, 0.3208], ["Ta", "2e", 0.4762, 0.25, 0.7805], ["F", "2e", 0.1734, 0.25, 0.9576], ["F", "2e", 0.6041, 0.25, 0.4982], ["F", "2e", 0.6684, 0.25, 0.0602], ["F", "4f", 0.1942, 0.0753, 0.6316], ["F", "4f", 0.3125, 0.5184, 0.2159]], "relaxed_in": "r²SCAN", "starting_structure": "a guess, made by putting other elements into another crystal's structure, and relaxing or resizing it with learned potentials"}, "values": {"conductivity_W_per_m_K": 1.2, "conductivity_by_axis_W_per_m_K": {"a": 1.2, "b": 1.1, "c": 1.3}, "isotopically_pure_conductivity_W_per_m_K": 1.2, "conductivity_in_100_nm_grains_W_per_m_K": 1.1, "conductivity_by_axis_within_one_100_nm_grain_W_per_m_K": {"a": 1.1, "b": 1.1, "c": 1.2}, "frequency_below_which_heat_is_carried_in_100_nm_grains_cm-1": {"50%": 62, "90%": 510}, "percent_of_heat_by_the_lowest_three_branches_in_100_nm_grains": 52, "lattice_thermal_diffusivity_mm2_per_s": 0.43, "isochoric_heat_capacity_MJ_per_m3_K": 2.82, "heat_carriers": {"median_free_path_nm": 2.8, "median_speed_km_per_s": 2.0, "median_lifetime_ps": 1.4, "percent_of_heat_capacity_that_carries_half_the_heat": 1.5}, "frequency_below_which_heat_is_carried_cm-1": {"50%": 53, "90%": 495}, "percent_of_heat_by_frequency_cm-1": {"0 to 100": 66, "100 to 200": 10, "200 to 300": 7, "300 to 400": 6, "400 to 500": 2, "500 to 600": 6, "over 600": 4}, "percent_of_heat_by_branch": {"1": 13, "2": 26, "3": 18, "4": 4, "5": 3, "6": 2, "7 to 54": 35}, "modes_that_carry_the_most_heat": [{"branch": 3, "at": "q = (1/9, 0, 0)", "equivalent_wavevectors": 2, "frequency_cm-1": 35, "speed_km_per_s": 4.3, "lifetime_ps": 9.7, "percent_of_heat": 4.0}, {"branch": 3, "at": "q = (0, 0, 1/7)", "equivalent_wavevectors": 2, "frequency_cm-1": 33, "speed_km_per_s": 4.5, "lifetime_ps": 7.6, "percent_of_heat": 3.2}, {"branch": 2, "at": "q = (1/9, 0, 0)", "equivalent_wavevectors": 2, "frequency_cm-1": 23, "speed_km_per_s": 3.5, "lifetime_ps": 8.5, "percent_of_heat": 2.4}, {"branch": 2, "at": "q = (1/9, 0, −1/7)", "equivalent_wavevectors": 2, "frequency_cm-1": 24, "speed_km_per_s": 3.0, "lifetime_ps": 13, "percent_of_heat": 2.1}, {"branch": 2, "at": "q = (0, 1/7, 0)", "equivalent_wavevectors": 2, "frequency_cm-1": 18, "speed_km_per_s": 2.7, "lifetime_ps": 14, "percent_of_heat": 1.9}, {"branch": 2, "at": "q = (1/9, 0, 1/7)", "equivalent_wavevectors": 2, "frequency_cm-1": 28, "speed_km_per_s": 3.0, "lifetime_ps": 12, "percent_of_heat": 1.8}, {"branch": 2, "at": "q = (1/9, 1/7, 0)", "equivalent_wavevectors": 4, "frequency_cm-1": 30, "speed_km_per_s": 3.0, "lifetime_ps": 5.5, "percent_of_heat": 1.8}, {"branch": 2, "at": "q = (1/9, 1/7, −1/7)", "equivalent_wavevectors": 4, "frequency_cm-1": 32, "speed_km_per_s": 2.8, "lifetime_ps": 7.2, "percent_of_heat": 1.8}], "heat_capacity_weighted_anharmonic_linewidth_percent_of_frequency": 6.5, "cubic_forces_at_classical_thermal_displacements_percent_of_harmonic": 15, "four_phonon_percent_of_heat_carrying_phonons_scattering": 15, "tunnelling_percent_of_conductivity": 35}, "ground_state": {"method": "r²SCAN", "program": "dft", "energy_above_hull_meV_per_atom": 14, "magnetic_order": "none"}, "notes_on_the_results": {"notes": ["The conductivity would be 12% higher without four-phonon scattering, and unchanged in the relaxation-time approximation.", "Our own correction for the longest sound waves, which phono3py's mesh samples poorly, gives 8% of the conductivity.", "The grains' walls are taken to scatter every phonon. The conductivity in grains includes 0.42 W/(m K) of tunnelling, which was calculated again with the walls' scattering added to the modes' widths. The values by axis within one grain include tunnelling.", "Tunnelling isn't calculated again for the mean values without four-phonon scattering and with one isotope of each element, but is held at 0.42 W/(m K).", "By the fitted force constants, the lowest optical mode at Γ is 61 cm⁻¹, with 68% of its kinetic energy on F (27% on F3 and 26% on F5) and 28% on Ta; and the lowest mode of the waves that double the cell, at q = (0, 1/2, 0), is 36 cm⁻¹, moving the atoms mostly along a, with 47% of its kinetic energy on Ta and 45% on F (15% on F4 and 11% on F5). Under 40 cm⁻¹ the fit can be off by tens of cm⁻¹, and can hide a weak instability. A mode can be low because its atoms are heavy, so these shares needn't show which atom is held most loosely.", "At 300 K its phonons are strongly damped. Heat then also shifts their frequencies, which is left out, and can change the value by a third or more.", "A separate calculation of its harmonic spectrum, by frozen waves, found no imaginary mode at its own wavevectors.", "The remaining notes are on the crystal's structure and ground state.", "The crystal lies 14 meV per atom above another structure of this formula, one from the Materials Project in space group P2_1/c."]}, "run_times": {"this_property": ["Drawing of randomly displaced supercells: 2 s on 4 vCPUs (AMD EPYC).", "r²SCAN single point, 64 runs: from 8 s (54 atoms, 2×2×2 k-mesh) to 20 s (90 atoms, 2×2×2 k-mesh) on 16 vCPUs (AMD EPYC), summing to 13 min.", "r²SCAN single point, 18 runs: from 11 s (54 atoms, 4 k-points) to 23 s (72 atoms, 4 k-points) on 4 vCPUs (AMD EPYC), summing to 5.6 min.", "r²SCAN DFPT permittivity and Born charges with their ground state (18 atoms, 48 k-points, further k-points of its own for the field's response): 11 s on 16 vCPUs (AMD EPYC).", "phono3py and FourPhonon, phonon Boltzmann transport with three-phonon scattering and randomly sampled four-phonon processes, after a fit of force constants to given forces (18 atoms, 441 three-phonon q-points): 8.2 min on 16 vCPUs (AMD EPYC).", "Together these used 6.0 vCPU-hours."]}}